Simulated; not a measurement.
{"formula": "Bi3SbO7", "space_group": "P-1", "property": "point defect", "of": {"defect": "N on O's site", "site": ["O", "2i", 0.0942, 0.9279, 0.2687]}, "method": {"name": "HSE06 supercell at one k-point, with the atoms held where r²SCAN left them after a search in PBEsol, and corrected for its size", "program": "VASP 6.6.1, with our DFT code for the band gap and the permittivities, and pydefect 0.10.1 for the correction"}, "notes": ["Charges from +1 to −1 were calculated, in a supercell of 66 atoms whose images lie 10.0 Å apart. There, at one mean-value k-point, away from Γ, VASP relaxed eleven defect structures with PBEsol, and then, with r²SCAN, the best at each charge that the defect held. A relaxation stops, often at its first step in the second functional, once it is predicted to gain under 4 meV more in the first or 8 meV in the second, and that gain is counted. One that runs out of steps may have up to 50 meV left. The size correction (after Kumagai and Oba) uses a static permittivity of 18 to 54 by axis. Of three sites it is on the one that is lowest at a charge of −1, by 0.28 and 0.30 eV in PBEsol. Its other charges were started only there, and on another site its levels may differ. Of the seven sites that O has, only three were calculated.", "Only the nearest neighbours are listed, so longer bonds may be left out.", "The remaining notes are on the crystal's structure and ground state.", "With spin–orbit coupling a gap in r²SCAN is usually too narrow, so it needn't be nearer the real one than the gap without."], "caution": "Some of these results are doubtful; see the notes after them.", "structure": {"cell": {"a": 6.643, "b": 7.032, "c": 7.62, "alpha": 73.5, "beta": 89.24, "gamma": 75.84}, "sites": [["Bi", "2i", 0.2611, 0.543, 0.3678], ["Bi", "2i", 0.2647, 0.4962, 0.8777], ["Bi", "2i", 0.4883, 0.009, 0.2557], ["Sb", "1a", 0, 0, 0], ["Sb", "1b", 0, 0, 0.5], ["O", "2i", 0.0942, 0.9279, 0.2687], ["O", "2i", 0.1118, 0.7026, 0.6189], ["O", "2i", 0.1141, 0.7017, 0.0355], ["O", "2i", 0.2738, 0.0576, 0.524], ["O", "2i", 0.2741, 0.0499, 0.9424], ["O", "2i", 0.4703, 0.3775, 0.1839], ["O", "2i", 0.4722, 0.3381, 0.6371]], "relaxed_in": "r²SCAN", "starting_structure": "a measured one from the Crystallography Open Database"}, "values": {"host_band_gap_eV": 3.53, "stable_charges": [1, 0, -1], "transition_levels": [{"charges": "+1/0", "above_valence_band_eV": 0.62, "below_conduction_band_eV": 2.91}, {"charges": "0/-1", "above_valence_band_eV": 0.8, "below_conduction_band_eV": 2.73}]}, "ground_state": {"method": "r²SCAN", "program": "our DFT code", "energy_above_hull_meV_per_atom": 0, "magnetic_order": "none"}, "notes_on_the_results": {"notes": ["VASP then ran HSE06 on four of the defect's structures and on the perfect cell, with the atoms held. Those are the states that were stable in r²SCAN or might become so, and the hybrid hasn't tested any other charge. The valence-band top is the perfect cell's highest level, moved by r²SCAN's step from its k-point to the true top, and the gap of 3.5 eV is HSE06's by our DFT code. These values leave out spin–orbit coupling, which narrows the ground state's gap by 0.25 eV.", "As the Fermi level rises through the gap, the defect's charge goes from +1 to 0, then −1. (+1/0) lies 0.62 eV above the valence-band top and 2.91 eV below the conduction-band bottom. (0/−1) lies 0.80 eV above the valence-band top and 2.73 eV below the conduction-band bottom.", "Counting from the valence-band top, the study from r²SCAN's energies, in the same gap, has (+1/0) at 0.75 eV; (0/−1) at 0.91 eV.", "At a charge of −1, it has 2 Sb at 2.03 Å and 1 Bi at 2.33 Å, where O had 2 Sb at 2.03 Å and 1 Bi at 2.55 Å. At a charge of 0, with one unpaired electron and 47% of the atoms' spin on one N, it has 2 Sb at 2.07 Å and 2 Bi at 2.40 to 2.55 Å, where O had 2 Sb at 2.03 Å and 1 Bi at 2.55 Å. At a charge of +1, it has 2 Sb at 2.08 Å and 2 Bi at 2.36 to 2.45 Å, where O had 2 Sb at 2.03 Å and 1 Bi at 2.55 Å, and lies 0.3 Å off the site.", "The charge 0 is stable by only 0.09 eV, which is within this method's error, so it may not be stable at all. In such a compound of Bi, HSE06's gap may be too wide as well as too narrow, and the levels' depths err with it.", "The remaining notes are on the crystal's structure and ground state.", "Without spin–orbit coupling, a wide gap in r²SCAN of an oxide of Bi is typically within about 10% of the measured edge of absorption."], "on_the_method": {"known_error": "Only two deep acceptors' levels were checked, which were 0.06 and 0.13 eV deeper than measured."}}, "run_times": {"this_property": ["Our DFT code, r²SCAN single point (22 atoms, 36 k-points): 13 s on 4 vCPUs (Intel Xeon 6975P-C).", "Our DFT code, HSE06 single point with band energies (22 atoms, 36 k-points, bands at 3 k-points): 4.4 min on 16 vCPUs (AMD EPYC).", "Our DFT code, r²SCAN single point with band energies (22 atoms, 60 k-points, bands at 4 k-points): 10 s on 16 vCPUs (AMD EPYC).", "Our DFT code, r²SCAN DFPT Γ-point phonons, permittivity and Born charges with their ground state (22 atoms, 48 k-points, further k-points of its own for the field's response): 2.1 min on 16 vCPUs (AMD EPYC).", "pydefect, finite-size charge corrections, 19 runs: 2 to 4 s each on 4 vCPUs (AMD EPYC), summing to 53 s.", "Its runs, timed or not, include those on the perfect crystal, and the semilocal search for the defect's structures."]}}